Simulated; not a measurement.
{"formula": "Cs6Fe2O5", "space_group": "C2/m", "property": "orbital make-up of the electronic states", "method": {"name": "r²SCAN+U+rVV10 (U = 2.5 eV on Fe), with Löwdin's projections of the states", "program": "our DFT code", "known_error": "In our tests on eleven compounds of Cr to Ni, VASP's U, which acts on other orbitals than our DFT code's, gave the d states 1 to 9 points more of the valence edge, in one made the lowest empty state another band's, and moved the d states' centre up by up to 0.4 eV and the anion's p down by up to 0.6 in the five where those were compared, while another choice of orbitals often changes a share by 10 to 60% of itself."}, "notes": ["Our DFT code projects the states on free atoms' orbitals, made orthogonal by Löwdin's method, and our own script averages over energy, so counts and shares are approximate.", "A shell's centre is the mean energy of the middle 80% of its filled states, over all its element's atoms, and its marks are the means around their 10% and 90% points. Its count includes its share of the bonds, so a formally empty shell has one too.", "What a shell has below the lowest energy that is counted, as in the 2s bands of N, O and F, is left out, so its count can be short.", "Energies are from the valence-band top, and states are counted down to −12 eV, or −17 for Cs 5p. A shell may have gaps between its marks, so its centre is a mean and needn't be a level. Weight in a distant band can pull a mark far out, and the centre too.", "The U lowers the filled states of the shell that it acts on and raises the empty ones, so these figures depend on its size.", "The shares of the highest filled and the lowest empty state are means over any states that are degenerate with them. Those within 0.3 eV can differ, since a flatter band nearby can outweigh that state.", "The empty d shell of Cs isn't projected on, so the other atoms' shares take in part of that weight.", "These states are calculated without spin–orbit coupling, which would split Cs 5p.", "The remaining notes are on the crystal's structure and ground state.", "In our tests on oxides, the gap in r²SCAN with a U missed measured ones by 0.5 eV on average, and was about as often too wide as too narrow.", "r²SCAN+U+rVV10 can choose the wrong magnetic order, or give one to a crystal that really has none."], "caution": "Some of these results are doubtful; see the notes after them.", "structure": {"cell": {"a": 7.34, "b": 12.281, "c": 7.243, "beta": 94}, "sites": [["Cs", "4g", 0, 0.2433, 0], ["Cs", "4h", 0, 0.2133, 0.5], ["Cs", "4i", 0.3463, 0, 0.6905], ["Fe", "4i", 0.1968, 0, 0.1849], ["O", "2a", 0, 0, 0], ["O", "8j", 0.2009, 0.3695, 0.7262]], "relaxed_in": "r²SCAN+U+rVV10 (U = 2.5 eV on Fe)", "starting_structure": "a calculated one from the Materials Project"}, "values": {"filled_shells": {"Cs 5p": {"electrons_per_atom": 5.9, "centre_eV": -8.83, "lower_mark_eV": -9.7, "upper_mark_eV": -8.0}, "Fe 3d": {"electrons_per_atom": 6.1, "centre_eV": -3.13, "lower_mark_eV": -5.0, "upper_mark_eV": -0.2}, "O 2p": {"electrons_per_atom": 5.3, "centre_eV": -1.89, "lower_mark_eV": -4.2, "upper_mark_eV": -0.5}}, "shares_within_0.3_eV_of_the_valence_band_top_percent": {"O 2p": 44, "Fe 3d": 42, "the rest": 14}, "shares_within_0.3_eV_of_the_conduction_band_bottom_percent": {"Fe 3d": 5, "O 2p": 4, "the rest": 91}, "shares_of_the_highest_filled_state_percent": {"O 2p": 68, "Fe 3d": 25, "the rest": 7}, "shares_of_the_lowest_empty_state_percent": {"Fe 3d": 10, "O 2p": 1, "the rest": 89}}, "ground_state": {"method": "r²SCAN+U+rVV10", "program": "our DFT code", "energy_above_hull_meV_per_atom": 0, "magnetic_order": "antiferromagnetic"}, "notes_on_the_results": {"notes": ["The highest energy at which Cs 5p holds most of the states is −7.61 eV, and the next band begins 2.25 eV above that.", "The rest of the states lies in shells that aren't named, such as most elements' outer s, or in no orbital, as between the atoms. At the conduction-band bottom it is so large that the named shells are a poor description. Most metals' empty p shells aren't projected on, so their neighbours' counts and shares take in part of that weight.", "The remaining notes are on the crystal's structure and ground state.", "The lowest calculated mixture of competing phases rests on the fitted energy of Fe, with which that metal's compounds are usually off by 0.1 eV for each of its atoms, and seldom by over 0.3. Alloys and other metal-rich compounds of Fe are left out in r²SCAN+U+rVV10, and one of them might lower the mixture.", "The electrons with a U may settle in several states, and this is the lowest that a search found in this cell."]}, "run_times": {"this_property": ["Our DFT code, r²SCAN+U+rVV10 single point with density of states (26 atoms, 48 k-points, 320-point k-mesh for the density of states, spin-polarised): 2.3 min on 16 vCPUs (AMD EPYC)."]}}